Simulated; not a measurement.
{"formula": "C6H5NS4", "space_group": "P2_1/c", "property": "refractive index and optical absorption", "method": {"name": "r²SCAN+rVV10 by independent particles, moved to HSE06's gap, without excitons, local fields, phonons or spin–orbit coupling", "program": "dft", "known_error": "In our tests on three crystals of molecules or rare-gas atoms the refractive index was 6 to 9% too high, partly because their relaxed cells are denser than the measured ones."}, "notes": ["Local fields, which are strong in a molecule or a molecular ion, would lower the index most along its bonds, and can halve the birefringence.", "The onsets rest on HSE06's gap, which is too narrow in such crystals, and leave out excitons, which lower a real edge and so take back much of that error, or reverse it. In our two tests, that gap lay 0.3 and 0.4 eV above the measured edge of absorption.", "Coordinates of k are in the reciprocal axes of the conventional cell.", "The remaining notes are on the crystal's structure and ground state.", "In a crystal of molecules, the gap in r²SCAN+rVV10 was typically 35 to 45% narrower than by G₀W₀ in our tests."], "values": {"refractive_index_at_long_wavelengths": 2.01, "electronic_permittivity": 4.04, "refractive_index_at_589_nm": 2.14, "refractive_index_at_589_nm_by_polarisation": {"along b": 2.05, "at 46° from c": 2.13, "at 41° from a": 2.23}, "birefringence_at_long_wavelengths": 0.147, "birefringence_at_589_nm": 0.176, "abbe_number": 7.6, "onset_of_direct_absorption_at_1_per_μm_eV": 3.01, "onset_above_band_gap_eV": 0.04, "onset_of_direct_absorption_at_10_per_μm_eV": 3.03, "direct_absorption_at_589_nm_per_μm": 0, "efficiency_of_an_ideal_solar_cell_0.5_μm_thick_by_direct_absorption_percent": 4.4}, "structure": {"cell": {"a": 5.269, "b": 10.381, "c": 15.547, "beta": 94.53}, "sites": [["C", "4e", 0.0194, 0.0901, 0.2371], ["C", "4e", 0.054, 0.5804, 0.3481], ["C", "4e", 0.158, 0.6989, 0.5062], ["C", "4e", 0.2825, 0.6758, 0.9795], ["C", "4e", 0.3517, 0.0758, 0.7694], ["C", "4e", 0.4866, 0.1472, 0.4671], ["H", "4e", 0.0748, 0.7104, 0.5678], ["H", "4e", 0.1735, 0.1502, 0.2643], ["H", "4e", 0.1502, 0.5954, 0.9835], ["H", "4e", 0.2936, 0.6196, 0.513], ["H", "4e", 0.3339, 0.6806, 0.9125], ["N", "4e", 0.2983, 0.1266, 0.4261], ["S", "4e", 0.1048, 0.1526, 0.07], ["S", "4e", 0.1395, 0.4958, 0.1935], ["S", "4e", 0.3034, 0.027, 0.8732], ["S", "4e", 0.4253, 0.6813, 0.7509]], "relaxed_in": "r²SCAN+rVV10", "starting_structure": "a measured one from the Crystallography Open Database"}, "ground_state": {"method": "r²SCAN+rVV10", "program": "dft", "energy_above_hull_meV_per_atom": 276, "magnetic_order": "none"}, "notes_on_the_results": {"notes": ["Every transition is moved up by 0.65 eV, which makes the least direct gap 3.01 eV, as in HSE06. The band gap in HSE06 is 2.97 eV, and without phonons nothing is absorbed between the two.", "The transition across r²SCAN+rVV10's least direct gap, at a point near k = (0.45, 0, −0.43), is weak: its Kane energy 2|p|²/m is 0.74 eV, as a mean over polarisations. That is summed over the 2 transitions within about 0.03 eV of the lowest. The first transition at that point whose mean Kane energy is 1 eV or more lies 2.39 eV higher. But absorption is strong just above that gap, so the transition across the least direct gap doesn't describe the edge.", "The polarisations' onsets lie close together: their spread, from where one reaches 1 per μm to where all do, is 0.04 eV.", "Up to 10 eV, the mean ε₂, smoothed by 0.1 eV, has 5 peaks, of which the lowest in energy and the most prominent are 4.4 at 3.2 eV, 2.6 at 4.3 eV, 2.9 at 5.5 eV and 3.0 at 6.9 eV.", "Sunlight (AM1.5G) offers 2.0 mA/cm² above the band gap of 2.97 eV, of which a film 500 nm thick on a mirror, with no reflection at its front, absorbs 1.8. With only the radiative loss of a perfect absorber with that gap, a film's efficiency would be 4.4%.", "The remaining notes are on the crystal's structure and ground state.", "Its volume ends 8% smaller than in the measured structure from which it began. The calculation leaves out thermal and zero-point expansion."]}, "run_times": {"this_property": ["HSE06 single point with band energies (64 atoms, 8 k-points, bands at 5 k-points): 35 s on 32 vCPUs (Intel Xeon).", "r²SCAN+rVV10 single point with independent-particle optics (64 atoms, 24 k-points, 300 bands, k·p interpolation between the k-points): 52 s on 16 vCPUs (AMD EPYC).", "r²SCAN+rVV10 single point with independent-particle optics (64 atoms, 24 k-points, 1 k-point for the optics, 89 empty bands): 34 s on 16 vCPUs (AMD EPYC).", "Together these used 42 vCPU-minutes."]}}